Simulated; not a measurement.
{"material": "amorphous SiO₂/largely crystalline HfO₂ with an oxide layer of 75% Be and 25% Y", "family": "dipole layers between amorphous silica and largely crystalline hafnia", "design": {"dopant": "Be", "codopant": "Y", "share": 25}, "added_cations_1e14_per_cm2": {"Be": 5.44, "Y": 1.81}, "method": "Learned potentials made this structure. NEP89 quenched the two films, and PET-MAD relaxed them, and then, with every mass set to 25 u, melted the middle of the stack at 5000 K, held it at 3200 K for 4.5 ps, cooled it to 1400 K in 9 ps and then to 100 K, and relaxed it. r²SCAN at 500 eV (PAW, Γ point, dipole correction) then relaxed it for up to 12 steps, towards 0.12 eV/Å. Atoms tagged 0 stayed where the potentials put them, and those tagged 2 moved as one body. The undoped stacks' and crystalline oxides' values were calculated beforehand in the DFT code, with the same PAW files. A threshold shift is the vacuum step of a blank, which is the same stack with a layer of HfO₂, less this stack's.", "check_against_measurements": "This method missed its check: for six elements, differences between mean shifts were 0.32 V off, where 0.25 was allowed and predicting no change gives 0.44. That supports a large change's direction, and not its size. The other quantities are unchecked. No measured shift was compared for Be. Measured with Y alone, in other stacks: −0.14 V for 0.1 nm of its oxide, and −0.22 V for 0.7 nm (Zheng et al., IEEE Transactions on Electron Devices, 2022).", "limits": "There is no silicon channel, gate metal or fixed charge, and the layer was put at the interface by hand. The potentials have no explicit long-range electrostatics. PET-MAD's energies favour large dipoles more than r²SCAN's do, so it probably exaggerates differences between layers. The slab's free faces can set its gap. The melt's height is fixed by an assumed volume for each oxide, which the added thickness mostly repeats.", "note": "This is one small glass. Its step scatters from glass to glass by 0.6 to 1.2 V, depending on the layer, so only the mean of many is a prediction. A state's shares are as the DFT code divides it among the atoms, and another division would give other shares.", "zero_of_the_shifts": "The blank only adds HfO₂ to HfO₂, which should shift nothing, yet its vacuum step lies 0.26 ± 0.05 V from that of the stack with no layer, for an unknown cause. So the zero of these shifts is unsure by about that much, and those from the blank were mostly more negative than the measured ones. This layer's mean shift is negative from the blank and positive from the stack with no layer, so the calculation doesn't show which way it moves a threshold.", "threshold_shift_of_all_cells_V": {"mean": -0.084, "standard_error": 0.073, "cells": 128, "mean_from_the_stack_with_no_layer": 0.18}, "r2SCAN": {"vacuum_step_hafnia_less_silica_eV": -0.819, "slab_gap_eV": 4.215, "highest_filled_state_shares": {"O": 0.95, "Si": 0.0, "Hf": 0.03, "Y": 0.0, "Be": 0.02}, "lowest_empty_state_shares": {"O": 0.49, "Si": 0.03, "Hf": 0.42, "Y": 0.03, "Be": 0.02}, "threshold_shift_V": -0.789, "largest_force_left_eV_per_angstrom": 0.113, "dopants": {"Be": {"effective_coordination_number": 3.43, "oxygen_bond_angstrom": 1.591, "share_of_its_oxygens_on_Si": 0.32, "share_of_its_oxygens_on_Hf": 0.79}, "Y": {"effective_coordination_number": 4.6, "oxygen_bond_angstrom": 2.224, "share_of_its_oxygens_on_Si": 0.64, "share_of_its_oxygens_on_Hf": 0.64}}, "Si_O_Si_bridges": 40, "oxygens_on_one_Si": 16, "O_O_bonds": 0}, "structure_from_the_learned_potentials": {"cell_angstrom": [10.5, 10.5, 28.0], "elements": "O O O Si O Si O Si O O O Si Si O Si O Si O O Si O O O Si Si O O O Si Si O Si O Si O Si O Si O Si O O Si O Si O O O O Si O O O O O O O O O O Si O Si O Si O O O O O Si O Hf Hf O Hf O O O O O O Hf O Hf Hf O Hf O Hf O O O O O Hf Hf Hf O O Hf O Hf O O O O Hf Hf O O O Hf O O O Hf O O Hf O O O Hf O O O O O O Hf O Hf O O O Hf O O Hf O O Hf O O Y O Be O Y Be Be O O Be O O Be O O Be", "tags": "11101001101000111110100100000011100101010110010010110101001111001000111022211212212212111122111211121212112121212212112221222121211121221212122111111111111111111", "positions_angstrom": [[2.886, 5.7, 10.031], [3.781, 9.241, 11.919], [4.763, 0.301, 9.901], [3.048, 6.274, 8.497], [5.489, 5.564, 9.705], [3.704, 4.766, 6.031], [3.866, 1.414, 7.542], [3.536, 10.42, 10.904], [10.357, 9.628, 9.818], [5.513, 8.206, 5.417], [0.179, 8.22, 12.02], [8.765, 9.824, 6.349], [5.03, 0.634, 8.359], [2.208, 0.648, 5.593], [0.053, 9.171, 15.114], [6.516, 8.821, 12.965], [5.642, 7.079, 9.09], [8.36, 9.417, 11.278], [10.057, 5.063, 12.278], [8.962, 6.721, 6.541], [5.324, 9.124, 17.89], [8.94, 5.704, 7.82], [10.147, 10.12, 5.505], [2.416, 7.783, 15.965], [7.987, 1.631, 8.336], [7.657, 6.452, 5.57], [0.04, 3.918, 8.978], [5.44, 9.821, 7.467], [5.764, 9.775, 5.86], [8.961, 4.293, 8.617], [10.238, 9.246, 16.657], [7.331, 8.253, 11.659], [0.976, 1.48, 9.338], [3.611, 1.467, 5.941], [2.461, 5.691, 5.428], [4.276, 5.14, 10.705], [8.666, 0.412, 7.539], [10.098, 1.062, 13.649], [1.766, 6.825, 7.675], [1.089, 10.353, 9.117], [6.324, 6.992, 7.614], [8.28, 4.493, 10.093], [3.483, 2.754, 12.199], [6.371, 1.542, 8.409], [6.106, 6.777, 6.009], [10.38, 0.413, 12.144], [8.414, 3.063, 7.687], [5.112, 5.533, 5.605], [2.419, 9.924, 9.861], [1.471, 6.856, 6.066], [6.374, 7.913, 10.319], [8.858, 1.722, 9.7], [4.819, 0.511, 5.265], [2.15, 3.562, 12.733], [8.879, 8.308, 6.946], [7.551, 4.104, 12.602], [3.632, 4.993, 7.652], [3.628, 3.132, 5.619], [2.378, 8.977, 17.068], [10.058, 2.97, 11.362], [9.97, 9.544, 11.372], [5.386, 6.373, 16.902], [1.202, 9.896, 6.011], [1.726, 8.403, 5.532], [8.816, 4.231, 11.612], [1.096, 9.805, 7.616], [4.09, 7.516, 8.695], [7.354, 10.024, 5.533], [6.217, 2.325, 17.631], [4.156, 3.547, 10.937], [10.319, 2.473, 9.809], [10.402, 6.494, 5.799], [4.052, 9.327, 22.301], [9.309, 9.322, 22.313], [5.199, 0.574, 22.735], [7.477, 9.231, 18.138], [7.726, 5.628, 16.62], [0.273, 2.322, 20.917], [5.74, 0.651, 14.746], [5.524, 5.826, 20.916], [5.195, 4.077, 22.73], [6.674, 0.46, 19.126], [4.048, 5.823, 22.301], [8.055, 2.322, 20.73], [8.183, 1.71, 18.123], [1.39, 0.574, 21.199], [7.032, 4.438, 18.911], [3.514, 9.437, 18.671], [2.101, 2.838, 16.56], [5.857, 4.26, 17.287], [0.276, 9.324, 20.918], [8.05, 5.825, 20.73], [1.602, 0.358, 18.998], [9.11, 7.981, 18.641], [9.162, 2.831, 16.855], [1.385, 7.572, 21.195], [5.819, 4.639, 13.646], [2.674, 2.52, 18.373], [6.7, 7.394, 19.001], [2.759, 0.578, 22.674], [9.427, 4.644, 16.23], [10.452, 7.568, 22.728], [2.54, 5.915, 18.609], [5.194, 7.574, 22.732], [1.255, 8.068, 14.837], [7.737, 0.278, 16.735], [8.013, 0.574, 22.692], [9.872, 6.896, 13.206], [4.049, 2.323, 22.303], [4.053, 0.951, 18.437], [2.798, 5.82, 20.712], [9.261, 8.51, 14.365], [1.386, 4.072, 21.196], [2.804, 9.335, 20.713], [9.268, 0.171, 18.77], [5.53, 9.327, 20.922], [7.284, 10.012, 14.874], [6.131, 6.426, 14.531], [2.755, 4.075, 22.669], [9.307, 2.319, 22.313], [0.27, 5.821, 20.913], [3.936, 7.345, 18.853], [8.009, 7.574, 22.686], [6.64, 4.074, 21.212], [10.452, 4.071, 22.731], [1.625, 4.11, 19.113], [2.802, 2.322, 20.712], [8.558, 0.76, 14.015], [2.756, 7.576, 22.664], [0.053, 5.466, 14.782], [0.242, 9.322, 18.514], [8.153, 6.945, 12.193], [9.304, 5.82, 22.312], [7.21, 8.342, 16.23], [8.009, 4.073, 22.686], [8.059, 9.332, 20.731], [8.366, 6.107, 18.719], [10.456, 0.571, 22.733], [4.019, 4.171, 18.124], [6.644, 0.575, 21.216], [6.148, 3.478, 15.271], [5.529, 2.324, 20.922], [6.639, 7.575, 21.213], [10.027, 5.372, 17.885], [4.669, 5.778, 12.168], [4.608, 7.832, 13.133], [4.637, 2.807, 13.377], [4.643, 6.357, 15.497], [3.828, 7.728, 15.172], [2.077, 4.254, 14.993], [6.76, 6.858, 15.99], [5.538, 1.166, 18.33], [4.03, 5.087, 14.813], [1.358, 7.592, 19.112], [5.511, 2.115, 14.602], [3.116, 1.269, 11.726], [2.213, 6.288, 16.61], [0.528, 3.452, 12.589], [0.531, 0.117, 14.603], [0.053, 2.611, 13.824], [5.315, 7.476, 18.127]]}, "structure_after_r2SCAN": {"cell_angstrom": [10.5, 10.5, 28.0], "elements": "O O O Si O Si O Si O O O Si Si O Si O Si O O Si O O O Si Si O O O Si Si O Si O Si O Si O Si O Si O O Si O Si O O O O Si O O O O O O O O O O Si O Si O Si O O O O O Si O Hf Hf O Hf O O O O O O Hf O Hf Hf O Hf O Hf O O O O O Hf Hf Hf O O Hf O Hf O O O O Hf Hf O O O Hf O O O Hf O O Hf O O O Hf O O O O O O Hf O Hf O O O Hf O O Hf O O Hf O O Y O Be O Y Be Be O O Be O O Be O O Be", "tags": "11101001101000111110100100000011100101010110010010110101001111001000111022211212212212111122111211121212112121212212112221222121211121221212122111111111111111111", "positions_angstrom": [[2.832, 5.699, 10.016], [3.787, 9.143, 11.855], [4.739, 0.285, 9.891], [3.048, 6.274, 8.497], [5.412, 5.481, 9.674], [3.704, 4.766, 6.031], [3.866, 1.414, 7.542], [3.512, 10.332, 10.866], [10.337, 9.556, 9.816], [5.513, 8.206, 5.417], [0.113, 8.109, 12.039], [8.765, 9.824, 6.349], [5.03, 0.634, 8.359], [2.208, 0.648, 5.593], [-0.169, 9.046, 15.044], [6.455, 8.619, 12.942], [5.618, 7.006, 9.082], [8.313, 9.257, 11.25], [10.091, 5.005, 12.248], [8.962, 6.721, 6.541], [4.872, 8.815, 17.787], [8.94, 5.704, 7.82], [10.147, 10.12, 5.505], [2.08, 7.39, 15.779], [7.987, 1.631, 8.336], [7.657, 6.452, 5.57], [0.04, 3.918, 8.978], [5.44, 9.821, 7.467], [5.764, 9.775, 5.86], [8.961, 4.293, 8.617], [9.973, 9.174, 16.564], [7.305, 8.088, 11.66], [0.959, 1.432, 9.336], [3.611, 1.467, 5.941], [2.461, 5.691, 5.428], [4.184, 5.019, 10.646], [8.666, 0.412, 7.539], [10.028, 0.925, 13.634], [1.766, 6.825, 7.675], [1.062, 10.301, 9.129], [6.324, 6.992, 7.614], [8.28, 4.49, 10.089], [3.397, 2.641, 12.082], [6.371, 1.542, 8.409], [6.106, 6.777, 6.009], [10.257, 0.323, 12.111], [8.414, 3.063, 7.687], [5.112, 5.533, 5.605], [2.406, 9.834, 9.818], [1.471, 6.856, 6.066], [6.34, 7.783, 10.33], [8.85, 1.708, 9.694], [4.819, 0.511, 5.265], [2.107, 3.448, 12.699], [8.879, 8.308, 6.946], [7.574, 4.001, 12.58], [3.632, 4.993, 7.652], [3.628, 3.132, 5.619], [2.155, 8.62, 16.798], [10.051, 2.92, 11.339], [9.919, 9.419, 11.365], [5.042, 6.164, 16.796], [1.202, 9.896, 6.011], [1.726, 8.403, 5.532], [8.836, 4.199, 11.593], [1.096, 9.805, 7.616], [4.09, 7.516, 8.695], [7.354, 10.024, 5.533], [5.667, 2.027, 17.424], [3.972, 3.423, 10.763], [10.317, 2.449, 9.786], [10.402, 6.494, 5.799], [3.553, 9.009, 22.166], [8.81, 9.004, 22.179], [4.7, 0.256, 22.6], [6.983, 8.979, 18.029], [7.361, 5.379, 16.47], [-0.227, 2.004, 20.782], [5.602, 0.395, 14.451], [5.025, 5.508, 20.782], [4.696, 3.759, 22.596], [6.151, 0.203, 18.999], [3.549, 5.506, 22.166], [7.556, 2.005, 20.596], [7.665, 1.501, 18.089], [0.891, 0.256, 21.064], [6.554, 4.118, 18.692], [3.033, 9.078, 18.529], [1.619, 2.483, 16.469], [5.342, 3.946, 17.016], [-0.224, 9.006, 20.783], [7.551, 5.508, 20.595], [1.113, 0.069, 18.872], [8.623, 7.698, 18.431], [8.77, 2.547, 16.882], [0.885, 7.255, 21.06], [5.8, 4.39, 13.57], [2.166, 2.15, 18.284], [6.247, 7.102, 18.907], [2.259, 0.261, 22.539], [9.031, 4.326, 16.132], [9.953, 7.251, 22.594], [2.112, 5.571, 18.491], [4.695, 7.257, 22.597], [0.855, 7.758, 14.735], [7.307, 0.053, 16.671], [7.514, 0.257, 22.557], [9.816, 6.773, 13.266], [3.55, 2.006, 22.168], [3.557, 0.615, 18.314], [2.298, 5.503, 20.577], [9.015, 8.454, 14.269], [0.887, 3.754, 21.061], [2.304, 9.017, 20.579], [8.738, -0.087, 18.713], [5.031, 9.009, 20.787], [7.17, 9.822, 14.788], [5.81, 6.198, 14.442], [2.256, 3.758, 22.535], [8.807, 2.002, 22.178], [-0.23, 5.503, 20.778], [3.5, 7.003, 18.744], [7.51, 7.257, 22.552], [6.141, 3.757, 21.078], [9.952, 3.753, 22.596], [1.151, 3.784, 18.991], [2.303, 2.004, 20.578], [8.504, 0.661, 14.082], [2.256, 7.258, 22.529], [-0.27, 5.211, 14.787], [-0.321, 9.058, 18.474], [8.115, 6.775, 12.188], [8.805, 5.502, 22.177], [6.864, 8.121, 16.091], [7.509, 3.756, 22.552], [7.559, 9.014, 20.596], [7.884, 5.79, 18.571], [9.957, 0.254, 22.599], [3.526, 3.88, 17.975], [6.145, 0.258, 21.081], [6.207, 3.147, 15.072], [5.03, 2.007, 20.788], [6.14, 7.258, 21.078], [9.583, 5.086, 17.792], [4.551, 5.538, 12.158], [4.529, 7.661, 13.038], [4.643, 2.65, 13.154], [4.37, 5.995, 15.382], [3.392, 7.171, 14.853], [1.836, 3.942, 15.026], [6.422, 6.634, 15.909], [5.028, 0.871, 18.164], [4.006, 4.489, 15.109], [0.929, 7.345, 18.954], [5.498, 1.864, 14.351], [2.992, 1.151, 11.673], [1.846, 5.924, 16.466], [0.502, 3.335, 12.562], [0.481, -0.091, 14.507], [0.035, 2.467, 13.794], [4.882, 7.176, 18.028]]}, "run_times": ["melt and quench of 2 cells with the learned potential PET-MAD, 64 runs (161 atoms): 2,073 to 7,025 s each on 4 vCPUs (AMD EPYC, Intel Xeon).", "r²SCAN relaxation, 128 runs (161 atoms): 112 to 794 s each on 16 vCPUs (AMD EPYC, Intel Xeon).", "HSE06 single point, 4 runs (161 atoms): 350 to 705 s each on 16 vCPUs (AMD EPYC, Intel Xeon)."]}